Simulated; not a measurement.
{"formula": "NaPt2Se3", "space_group": "P6_3mc", "property": "infrared spectrum", "method": {"name": "r²SCAN, from the harmonic vibrations at Γ and the Born charges", "program": "dft", "known_error": "In our tests of r²SCAN on 200 measured infrared and Raman lines of 41 crystals, half of the frequencies were within 1.6% and nine in ten within 7%, soft ones worst, but no intensity was compared with a measurement."}, "notes": ["By symmetry, the optical modes are 12E2, seen in Raman spectra alone; 8A1 + 11E1, seen in both Raman and infrared spectra; and 3A2 + 9B1 + 3B2, seen in neither.", "Only a few kinds of bond are examined in naming a mode's motion, so it may also stretch others.", "The lines are at their harmonic, transverse frequencies. Stability away from Γ wasn't calculated. Intensities are areas, averaged over directions and for a mole of the formula as it's written. A relative one has the largest as 100, and is null where symmetry forbids the line. Brackets give the direction of the field that is absorbed. Only the main shares of the kinetic energy are given.", "The values leave out spin–orbit coupling.", "The remaining notes are on the crystal's structure and ground state.", "The gap in r²SCAN is typically 20 to 30% too narrow, by our tests.", "With spin–orbit coupling a gap in r²SCAN is usually too narrow, so it needn't be nearer the real one than the gap without."], "caution": "The crystal's structure or ground state is in some doubt; see the notes after the results.", "structure": {"cell": {"a": 7.418, "c": 11.555}, "sites": [["Na", "2a", 0, 0, 0], ["Na", "2b", "1/3", "2/3", 0.1216], ["Pt", "2b", "1/3", "2/3", 0.8066], ["Pt", "6c", 0.1659, 0.8341, 0.314], ["Se", "6c", 0.16, 0.84, 0.7034], ["Se", "6c", 0.4988, 0.5012, 0.4194]], "relaxed_in": "r²SCAN", "starting_structure": "a calculated one from the Materials Project"}, "values": {"infrared_active_lines": 19, "strongest_line_cm-1": 223, "its_intensity_km_per_mol": 92.8, "total_intensity_km_per_mol": 444, "highest_polar_longitudinal_frequency_cm-1": 229, "lines": [{"frequency_cm-1": 20, "symmetry": "E2", "relative_intensity": null, "raman_active": true, "kinetic_energy": "Pt 62%, Se 37%"}, {"frequency_cm-1": 39, "symmetry": "B1", "relative_intensity": null, "raman_active": false, "kinetic_energy": "Pt 62%, Se 37%"}, {"frequency_cm-1": 66, "symmetry": "E1 (⊥ c)", "relative_intensity": 18, "raman_active": true, "kinetic_energy": "Pt 58%, Na 22%, Se 20%"}, {"frequency_cm-1": 67, "symmetry": "E2", "relative_intensity": null, "raman_active": true, "kinetic_energy": "Pt 66%, Se 18%, Na 16%"}, {"frequency_cm-1": 81, "symmetry": "E2", "relative_intensity": null, "raman_active": true, "kinetic_energy": "Pt 45%, Na 36%, Se 19%"}, {"frequency_cm-1": 83, "symmetry": "E1 (⊥ c)", "relative_intensity": 34, "raman_active": true, "kinetic_energy": "Pt 46%, Na 32%, Se 22%"}, {"frequency_cm-1": 84, "symmetry": "B1", "relative_intensity": null, "raman_active": false, "kinetic_energy": "Pt 70%, Se 21%"}, {"frequency_cm-1": 90, "symmetry": "A1 (∥ c)", "relative_intensity": 2, "raman_active": true, "kinetic_energy": "Pt 71%, Se 25%"}, {"frequency_cm-1": 92, "symmetry": "E2", "relative_intensity": null, "raman_active": true, "kinetic_energy": "Na 85%"}, {"frequency_cm-1": 95, "symmetry": "E1 (⊥ c)", "relative_intensity": 48, "raman_active": true, "kinetic_energy": "Na 68%, Pt 30%"}, {"frequency_cm-1": 98, "symmetry": "A2", "relative_intensity": null, "raman_active": false, "kinetic_energy": "Pt 63%, Se 37%"}, {"frequency_cm-1": 99, "symmetry": "B2", "relative_intensity": null, "raman_active": false, "kinetic_energy": "Pt 65%, Se 35%"}, {"frequency_cm-1": 106, "symmetry": "E1 (⊥ c)", "relative_intensity": 54, "raman_active": true, "kinetic_energy": "Na 70%, Pt 26%"}, {"frequency_cm-1": 109, "symmetry": "E2", "relative_intensity": null, "raman_active": true, "kinetic_energy": "Na 59%, Pt 38%"}, {"frequency_cm-1": 111, "symmetry": "B1", "relative_intensity": null, "raman_active": false, "kinetic_energy": "Pt 59%, Na 27%"}, {"frequency_cm-1": 119, "symmetry": "A1 (∥ c)", "relative_intensity": 14, "raman_active": true, "kinetic_energy": "Pt 69%, Na 19%"}, {"frequency_cm-1": 134, "symmetry": "A1 (∥ c)", "relative_intensity": 42, "raman_active": true, "kinetic_energy": "Na 83%"}, {"frequency_cm-1": 150, "symmetry": "B1", "relative_intensity": null, "raman_active": false, "kinetic_energy": "Na 66%, Pt 32%"}, {"frequency_cm-1": 156, "symmetry": "A1 (∥ c)", "relative_intensity": 73, "raman_active": true, "kinetic_energy": "Na 84%"}, {"frequency_cm-1": 158, "symmetry": "E2", "relative_intensity": null, "raman_active": true, "kinetic_energy": "Pt 58%, Se 41%"}, {"frequency_cm-1": 158, "symmetry": "E1 (⊥ c)", "relative_intensity": 0, "raman_active": true, "kinetic_energy": "Pt 57%, Se 42%"}, {"frequency_cm-1": 168, "symmetry": "E2", "relative_intensity": null, "raman_active": true, "kinetic_energy": "Se 97%"}, {"frequency_cm-1": 169, "symmetry": "B1", "relative_intensity": null, "raman_active": false, "kinetic_energy": "Na 91%"}, {"frequency_cm-1": 170, "symmetry": "E1 (⊥ c)", "relative_intensity": 13, "raman_active": true, "kinetic_energy": "Se 96%"}, {"frequency_cm-1": 176, "symmetry": "E2", "relative_intensity": null, "raman_active": true, "kinetic_energy": "Se 100%", "motion": "stretches Pt–Se"}, {"frequency_cm-1": 176, "symmetry": "E1 (⊥ c)", "relative_intensity": 0, "raman_active": true, "kinetic_energy": "Se 99%", "motion": "stretches Pt–Se"}, {"frequency_cm-1": 179, "symmetry": "B2", "relative_intensity": null, "raman_active": false, "kinetic_energy": "Se 100%", "motion": "stretches Pt–Se"}, {"frequency_cm-1": 181, "symmetry": "A2", "relative_intensity": null, "raman_active": false, "kinetic_energy": "Se 100%", "motion": "stretches Pt–Se"}, {"frequency_cm-1": 193, "symmetry": "B1", "relative_intensity": null, "raman_active": false, "kinetic_energy": "Se 97%"}, {"frequency_cm-1": 197, "symmetry": "A1 (∥ c)", "relative_intensity": 0, "raman_active": true, "kinetic_energy": "Se 96%"}, {"frequency_cm-1": 201, "symmetry": "E1 (⊥ c)", "relative_intensity": 11, "raman_active": true, "kinetic_energy": "Se 55%, Pt 45%", "motion": "stretches Pt–Se"}, {"frequency_cm-1": 202, "symmetry": "E2", "relative_intensity": null, "raman_active": true, "kinetic_energy": "Se 57%, Pt 43%", "motion": "stretches Pt–Se"}, {"frequency_cm-1": 211, "symmetry": "E2", "relative_intensity": null, "raman_active": true, "kinetic_energy": "Se 98%", "motion": "stretches Pt–Se"}, {"frequency_cm-1": 211, "symmetry": "E1 (⊥ c)", "relative_intensity": 0, "raman_active": true, "kinetic_energy": "Se 100%", "motion": "stretches Pt–Se"}, {"frequency_cm-1": 212, "symmetry": "B1", "relative_intensity": null, "raman_active": false, "kinetic_energy": "Se 96%", "motion": "stretches Pt–Se"}, {"frequency_cm-1": 212, "symmetry": "A1 (∥ c)", "relative_intensity": 8, "raman_active": true, "kinetic_energy": "Se 97%", "motion": "stretches Pt–Se"}, {"frequency_cm-1": 217, "symmetry": "A2", "relative_intensity": null, "raman_active": false, "kinetic_energy": "Se 63%, Pt 37%", "motion": "stretches Pt–Se"}, {"frequency_cm-1": 219, "symmetry": "A1 (∥ c)", "relative_intensity": 0, "raman_active": true, "kinetic_energy": "Se 61%, Pt 39%", "motion": "stretches Pt–Se"}, {"frequency_cm-1": 221, "symmetry": "B1", "relative_intensity": null, "raman_active": false, "kinetic_energy": "Se 63%, Pt 37%", "motion": "stretches Pt–Se"}, {"frequency_cm-1": 222, "symmetry": "B2", "relative_intensity": null, "raman_active": false, "kinetic_energy": "Se 65%, Pt 35%", "motion": "stretches Pt–Se"}, {"frequency_cm-1": 222, "symmetry": "E2", "relative_intensity": null, "raman_active": true, "kinetic_energy": "Se 62%, Pt 38%", "motion": "stretches Pt–Se"}, {"frequency_cm-1": 223, "symmetry": "A1 (∥ c)", "relative_intensity": 0, "raman_active": true, "kinetic_energy": "Se 67%, Pt 33%", "motion": "stretches Pt–Se"}, {"frequency_cm-1": 223, "symmetry": "B1", "relative_intensity": null, "raman_active": false, "kinetic_energy": "Se 66%, Pt 33%", "motion": "stretches Pt–Se"}, {"frequency_cm-1": 223, "symmetry": "E1 (⊥ c)", "relative_intensity": 100, "raman_active": true, "kinetic_energy": "Se 62%, Pt 38%", "motion": "stretches Pt–Se"}, {"frequency_cm-1": 226, "symmetry": "E1 (⊥ c)", "relative_intensity": 60, "raman_active": true, "kinetic_energy": "Se 63%, Pt 37%", "motion": "stretches Pt–Se"}, {"frequency_cm-1": 227, "symmetry": "E2", "relative_intensity": null, "raman_active": true, "kinetic_energy": "Se 63%, Pt 37%", "motion": "stretches Pt–Se"}]}, "ground_state": {"method": "r²SCAN", "program": "dft", "energy_above_hull_meV_per_atom": 0, "magnetic_order": "none"}, "notes_on_the_results": {"notes": ["The Born charges, as means over directions and each element's atoms, are 1.42 for Na, 0.56 for Pt and −0.84 for Se. A line's dipole needn't follow from the mean Born charges, since their principal values run from −1.34 to 2.92 for Pt and from −1.70 to −0.21 for Se.", "The remaining notes are on the crystal's structure and ground state.", "The ground state's band edges weren't searched for again with spin–orbit coupling, so its gap with that may be too wide."]}, "run_times": {"this_property": ["r²SCAN DFPT Γ-point phonons, permittivity and Born charges with their ground state (24 atoms, 75 k-points, further k-points of its own for the field's response): 6.7 min on 16 vCPUs (Intel Xeon)."]}}